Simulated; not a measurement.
{"series": "The ions of LaH₃₋ₙ(OMe)ₙ, in the gas", "what_changes": "the number of H ligands that OMe replaces, n", "about": "These values are gathered from the members' own records, and the series may have further members that aren't given here. A pair of members is compared in the methods that have both. The methods disagree on it if two put it in opposite orders, each by more than any stated margin, and it's otherwise too close to tell if one is within that margin. Signs are counted likewise. A percentage is null where the mean size is within the margin. Agreement between methods doesn't show that they're right.", "quantities": [{"quantity": "the vertical ionisation energy, in eV", "methods_and_checks": ["Single points in PySCF, in a triple-zeta basis with diffuse functions (quadruple zeta for CCSD(T)), on ωB97X-D3(BJ) structures, with a shared spin–orbit shift and, unless the value is vertical, zero-point energy. A member may never have been made. The check that follows covers only the members that are marked as within it. On 24 measured vertical ionisation energies of transition metals' compounds (d⁰ and d¹⁰ halides and oxides, metallocenes and two carbonyls), ωB97M-V is off by a mean of 0.22 eV (2.3%), which passes the limit of 5% that was set beforehand, as do its trends."], "members": [{"member": "LaH3", "ωB97M-V": 9.11, "PBE0-D3(BJ)": 8.78, "r²SCAN-D4": 8.6, "B2GP-PLYP-D3(BJ)": 8.99, "CCSD(T)": 9.01}, {"member": "LaH(OMe)2", "ωB97M-V": 8.34, "PBE0-D3(BJ)": 8.0, "r²SCAN-D4": 7.73, "B2GP-PLYP-D3(BJ)": 8.07, "CCSD(T)": 8.17}, {"member": "La(OMe)3", "ωB97M-V": 9.25, "PBE0-D3(BJ)": 8.6, "r²SCAN-D4": 8.13, "B2GP-PLYP-D3(BJ)": 9.31, "CCSD(T)": 9.37}], "agreement": {"margin": 0.05, "all methods": {"on_each_member's_sign": {"agree": 3, "disagree": 0}, "on_each_pair's_order": {"agree": 2, "disagree": 1}}, "PBE0-D3(BJ) against ωB97M-V": {"on_each_member's_sign": {"agree": 3, "disagree": 0}, "on_each_pair's_order": {"agree": 2, "disagree": 1}, "mean_difference": -0.44, "mean_absolute_difference_as_percent_of_the_mean_size": 4.9, "mean_absolute_difference_in_changes_between_members_as_percent_of_their_mean_size": 35.2}, "r²SCAN-D4 against ωB97M-V": {"on_each_member's_sign": {"agree": 3, "disagree": 0}, "on_each_pair's_order": {"agree": 2, "disagree": 1}, "mean_difference": -0.747, "mean_absolute_difference_as_percent_of_the_mean_size": 8.4, "mean_absolute_difference_in_changes_between_members_as_percent_of_their_mean_size": 67.0}, "B2GP-PLYP-D3(BJ) against ωB97M-V": {"on_each_member's_sign": {"agree": 3, "disagree": 0}, "on_each_pair's_order": {"agree": 3, "disagree": 0}, "mean_difference": -0.11, "mean_absolute_difference_as_percent_of_the_mean_size": 1.7, "mean_absolute_difference_in_changes_between_members_as_percent_of_their_mean_size": 36.3}, "CCSD(T) against ωB97M-V": {"on_each_member's_sign": {"agree": 3, "disagree": 0}, "on_each_pair's_order": {"agree": 3, "disagree": 0}, "mean_difference": -0.05, "mean_absolute_difference_as_percent_of_the_mean_size": 1.5, "mean_absolute_difference_in_changes_between_members_as_percent_of_their_mean_size": 31.9}}}, {"quantity": "the adiabatic ionisation energy, in eV", "methods_and_checks": ["Single points in PySCF, in a triple-zeta basis with diffuse functions (quadruple zeta for CCSD(T)), on ωB97X-D3(BJ) structures, with a shared spin–orbit shift and, unless the value is vertical, zero-point energy. A member may never have been made. Each ion has the lowest form that any start reached. Other isomers weren't searched for, and may lie lower. The check that follows covers only the members that are marked as within it. On 23 measured adiabatic ionisation energies of transition metals' compounds (small oxides, carbonyls, Cp compounds and three monofluorides), ωB97M-V is off by a mean of 0.22 eV (2.9%), which passes the limit of 5% that was set beforehand, as do its trends."], "members": [{"member": "LaH3", "note": "LaH3⁺ has 1 new H–H contact at a bonding distance (0.77 Å). So this value isn't comparable with an intact ion's.", "ωB97M-V": 6.59, "PBE0-D3(BJ)": 6.5, "r²SCAN-D4": 6.47, "B2GP-PLYP-D3(BJ)": 6.43, "CCSD(T)": 6.52}, {"member": "LaH(OMe)2", "note": "LaH(OMe)2⁺ has 1 new O–H contact at a bonding distance (0.96 Å). So this value isn't comparable with an intact ion's.", "ωB97M-V": 6.98, "PBE0-D3(BJ)": 6.83, "r²SCAN-D4": 6.84, "B2GP-PLYP-D3(BJ)": 6.82, "CCSD(T)": 6.9}, {"member": "La(OMe)3", "ωB97M-V": 8.27, "PBE0-D3(BJ)": 8.12, "r²SCAN-D4": 7.98, "B2GP-PLYP-D3(BJ)": 8.32, "CCSD(T)": 8.37}], "agreement": {"margin": 0.05, "all methods": {"on_each_member's_sign": {"agree": 3, "disagree": 0}, "on_each_pair's_order": {"agree": 3, "disagree": 0}}, "PBE0-D3(BJ) against ωB97M-V": {"on_each_member's_sign": {"agree": 3, "disagree": 0}, "on_each_pair's_order": {"agree": 3, "disagree": 0}, "mean_difference": -0.13, "mean_absolute_difference_as_percent_of_the_mean_size": 1.8, "mean_absolute_difference_in_changes_between_members_as_percent_of_their_mean_size": 3.6}, "r²SCAN-D4 against ωB97M-V": {"on_each_member's_sign": {"agree": 3, "disagree": 0}, "on_each_pair's_order": {"agree": 3, "disagree": 0}, "mean_difference": -0.183, "mean_absolute_difference_as_percent_of_the_mean_size": 2.5, "mean_absolute_difference_in_changes_between_members_as_percent_of_their_mean_size": 10.1}, "B2GP-PLYP-D3(BJ) against ωB97M-V": {"on_each_member's_sign": {"agree": 3, "disagree": 0}, "on_each_pair's_order": {"agree": 3, "disagree": 0}, "mean_difference": -0.09, "mean_absolute_difference_as_percent_of_the_mean_size": 1.7, "mean_absolute_difference_in_changes_between_members_as_percent_of_their_mean_size": 12.5}, "CCSD(T) against ωB97M-V": {"on_each_member's_sign": {"agree": 3, "disagree": 0}, "on_each_pair's_order": {"agree": 3, "disagree": 0}, "mean_difference": -0.0167, "mean_absolute_difference_as_percent_of_the_mean_size": 1.1, "mean_absolute_difference_in_changes_between_members_as_percent_of_their_mean_size": 10.7}}}, {"quantity": "the adiabatic electron affinity, in eV", "methods_and_checks": ["Single points in PySCF, in a triple-zeta basis with diffuse functions (quadruple zeta for CCSD(T)), on ωB97X-D3(BJ) structures, with a shared spin–orbit shift and, unless the value is vertical, zero-point energy. A member may never have been made. Each ion has the lowest form that any start reached. Other isomers weren't searched for, and may lie lower. The check that follows covers only the members that are marked as within it. On 36 measured adiabatic electron affinities of transition metals' compounds (mostly oxides and carbonyls, with only two halides), ωB97M-V is off by a mean of 0.20 eV (9.8%), which passes the limit of 12% that was set beforehand, as do its trends."], "members": [{"member": "LaH3", "ωB97M-V": 0.72, "PBE0-D3(BJ)": 0.86, "r²SCAN-D4": 0.91, "B2GP-PLYP-D3(BJ)": 0.81, "CCSD(T)": 0.85}, {"member": "LaH(OMe)2", "ωB97M-V": 0.41, "PBE0-D3(BJ)": 0.57, "r²SCAN-D4": 0.57, "B2GP-PLYP-D3(BJ)": 0.51, "CCSD(T)": 0.55}, {"member": "La(OMe)3", "ωB97M-V": 0.3, "PBE0-D3(BJ)": 0.47, "r²SCAN-D4": 0.47, "B2GP-PLYP-D3(BJ)": 0.41, "CCSD(T)": 0.45}], "agreement": {"margin": 0.05, "all methods": {"on_each_member's_sign": {"agree": 3, "disagree": 0}, "on_each_pair's_order": {"agree": 3, "disagree": 0}}, "PBE0-D3(BJ) against ωB97M-V": {"on_each_member's_sign": {"agree": 3, "disagree": 0}, "on_each_pair's_order": {"agree": 3, "disagree": 0}, "mean_difference": 0.157, "mean_absolute_difference_as_percent_of_the_mean_size": 32.9, "mean_absolute_difference_in_changes_between_members_as_percent_of_their_mean_size": 7.1}, "r²SCAN-D4 against ωB97M-V": {"on_each_member's_sign": {"agree": 3, "disagree": 0}, "on_each_pair's_order": {"agree": 3, "disagree": 0}, "mean_difference": 0.173, "mean_absolute_difference_as_percent_of_the_mean_size": 36.4, "mean_absolute_difference_in_changes_between_members_as_percent_of_their_mean_size": 7.1}, "B2GP-PLYP-D3(BJ) against ωB97M-V": {"on_each_member's_sign": {"agree": 3, "disagree": 0}, "on_each_pair's_order": {"agree": 3, "disagree": 0}, "mean_difference": 0.1, "mean_absolute_difference_as_percent_of_the_mean_size": 21.0, "mean_absolute_difference_in_changes_between_members_as_percent_of_their_mean_size": 4.8}, "CCSD(T) against ωB97M-V": {"on_each_member's_sign": {"agree": 3, "disagree": 0}, "on_each_pair's_order": {"agree": 3, "disagree": 0}, "mean_difference": 0.14, "mean_absolute_difference_as_percent_of_the_mean_size": 29.4, "mean_absolute_difference_in_changes_between_members_as_percent_of_their_mean_size": 4.8}}}, {"quantity": "the peak of the total cross section for ionisation by electrons, in Å²", "methods_and_checks": ["The binary-encounter-Bethe (BEB) model, on PySCF's Hartree–Fock orbitals with its threshold moved to DFT's ionisation energy, or on G₀W₀'s levels from ωB97X-D3(BJ). Both have core potentials beyond Ne. On 1 measured peak cross section of a transition metal's compound, BEB on Hartree–Fock's levels is off by 0.30 Å² (2.0%), but that is too few to judge."], "members": [{"member": "LaH3", "BEB on Hartree–Fock's levels": 8.28, "BEB on G₀W₀'s levels": 8.7}, {"member": "LaH(OMe)2", "BEB on Hartree–Fock's levels": 14.7, "BEB on G₀W₀'s levels": 16.9}, {"member": "La(OMe)3", "BEB on Hartree–Fock's levels": 19.2, "BEB on G₀W₀'s levels": 21.5}], "agreement": {"BEB on G₀W₀'s levels against BEB on Hartree–Fock's levels": {"on_each_member's_sign": {"agree": 3, "disagree": 0}, "on_each_pair's_order": {"agree": 3, "disagree": 0}, "mean_difference": 1.64, "mean_absolute_difference_as_percent_of_the_mean_size": 11.7, "mean_absolute_difference_in_changes_between_members_as_percent_of_their_mean_size": 17.2}}}, {"quantity": "the mean static electronic polarisability, in Å³", "methods_and_checks": ["ωB97M-V without its VV10 term, in PySCF, with all electrons in x2c-TZVPPall and diffuse functions. The polarisability is the electronic part alone, from the dipole in small static fields. The check that follows covers only the members that are marked as within it. On 16 measured polarisabilities (of hydrides, halides, three metallocenes and OsO4), ωB97M-V is off by a mean of 0.31 Å³ (3.6%), which passes the limit of 6% that was set beforehand, as do its trends."], "members": [{"member": "LaH3", "ωB97M-V": 9.23}, {"member": "LaH(OMe)2", "ωB97M-V": 13.1}, {"member": "La(OMe)3", "ωB97M-V": 14.7}]}]}